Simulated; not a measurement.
{"formula": "Ag13Au2", "space_group": "P-1", "property": "Bader charges", "method": {"name": "r²SCAN, with Bader's analysis of the density", "program": "our DFT code", "known_error": "In our tests on over 100 crystals, our DFT code's and VASP's mean charges of an element differed by 0.01 e in the median, and by about 0.3 e at most, in perchlorates, where our DFT code's match a calculation with all the electrons."}, "notes": ["Sites are numbered by element in the order of the structure's list, and are given only where an element's atoms differ by 0.05 e or more.", "A Bader charge is not an oxidation state: in a salt it's usually smaller, and in an alloy it also counts how the atoms share the space.", "Our own script averages the atoms' charges, and gives any maximum of the density on a bond between two like atoms of a non-metal or metalloid to those atoms.", "Electrons between the atoms, as in an electride, count as an atom's unless the density has a maximum there.", "The values leave out spin–orbit coupling."], "structure": {"cell": {"a": 5.032, "b": 7.113, "c": 7.675, "alpha": 72.13, "beta": 83.73, "gamma": 90.07}, "sites": [["Ag", "1a", 0, 0, 0], ["Ag", "2i", 0.1335, 0.2662, 0.2009], ["Ag", "2i", 0.2002, 0.3989, 0.8014], ["Ag", "2i", 0.2665, 0.5322, 0.3998], ["Ag", "2i", 0.3333, 0.6651, 0.9993], ["Ag", "2i", 0.3988, 0.7989, 0.5999], ["Ag", "2i", 0.4667, 0.933, 0.1989], ["Au", "2i", 0.0675, 0.1337, 0.6015]], "relaxed_in": "r²SCAN", "starting_structure": "a calculated one from the Alexandria database"}, "values": {"mean_charges_e": {"Ag": 0.05, "Au": -0.34}, "charges_of_unlike_sites_e": {"Ag1": 0.06, "Ag2": 0.06, "Ag3": 0.03, "Ag4": 0.06, "Ag5": 0.01, "Ag6": 0.09, "Ag7": 0.06}, "mean_basin_volumes_Å3": {"Ag": 16.9, "Au": 19.7}}, "ground_state": {"method": "r²SCAN", "program": "our DFT code", "energy_above_hull_meV_per_atom": 5, "magnetic_order": "none"}, "run_times": {"this_property": ["Our DFT code, r²SCAN single point with Bader charges (15 atoms, 350 k-points): 64 s on 16 vCPUs (Intel Xeon)."]}}